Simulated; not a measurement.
{"formula": "K2MgMo2O8·2H2O", "space_group": "P-1", "property": "dielectric response", "method": {"name": "r²SCAN perturbation theory, at 0 K", "program": "dft", "known_error": "In our tests against measurements, in r²SCAN, electronic permittivities under 5, in transition metals' compounds, were typically 10% off (4 crystals), and static ones under 20 were 4% off (85, mostly measured at room temperature), but no tested crystal was molecular or hydrogen-bonded."}, "notes": ["Harmonic stretches of bonds to H lie several per cent above the real ones.", "Any group that turns in the real crystal, and would add to the static permittivity, is held here in one orientation.", "The indices and the reflectance, at normal incidence, hold well below the gap and above the vibrations, and the polarisability is by Clausius and Mossotti's relation. A single permittivity is a mean over directions, and the single index and the reflectance follow from the mean electronic permittivity. The principal indices are listed lowest first, and the birefringence is their spread.", "Tensors have x along a and y in the plane of a and b, and a Born tensor is that of the atom at its site's listed position, with a row for each direction of the field. An element's sites are numbered in the structure's order.", "The listed frequencies are harmonic, at Γ and transverse, with each degenerate set given once. Stability away from Γ wasn't calculated.", "The remaining notes are on the crystal's structure and ground state.", "In a wide-gap oxide of Ti, V, Nb, Ta, Mo or W, the gap in r²SCAN is typically 0 to 15% below the measured edge of absorption, by our tests."], "caution": "The crystal's structure or ground state is in some doubt; see the notes after the results.", "structure": {"cell": {"a": 5.862, "b": 6.486, "c": 7.7, "alpha": 110.9, "beta": 96.28, "gamma": 109.25}, "sites": [["K", "2i", 0.3383, 0.7108, 0.2425], ["Mg", "1a", 0, 0, 0], ["Mo", "2i", 0.3281, 0.6634, 0.7619], ["O", "2i", 0.0515, 0.986, 0.2672], ["O", "2i", 0.1007, 0.7055, 0.8917], ["O", "2i", 0.2378, 0.3507, 0.6255], ["O", "2i", 0.3547, 0.8128, 0.613], ["O", "2i", 0.3783, 0.2318, 0.0722], ["H", "2i", 0.0745, 0.1317, 0.7041], ["H", "2i", 0.123, 0.1314, 0.389]], "relaxed_in": "r²SCAN", "starting_structure": "a calculated one from the Materials Project"}, "values": {"static_permittivity": 5.72, "electronic_permittivity": 2.7, "ionic_permittivity": 3.02, "refractive_index": 1.64, "principal_refractive_indices": [1.625, 1.633, 1.674], "birefringence": 0.049, "reflectance_below_the_gap": 0.059, "electronic_polarisability_Å3_per_formula_unit": 21.6, "static_permittivity_tensor": [[5.94, -0.3, -0.07], [-0.3, 5.92, 0.15], [-0.07, 0.15, 5.32]], "electronic_permittivity_tensor": [[2.66, 0.01, 0], [0.01, 2.75, 0.07], [0, 0.07, 2.7]], "born_charges_e": [{"site": "K", "mean": 1.23, "tensor": [[1.16, 0.02, 0], [-0.02, 1.33, -0.12], [-0.05, -0.18, 1.19]]}, {"site": "Mg", "mean": 2.43, "tensor": [[3.1, -0.14, -0.16], [0.05, 1.94, 0.06], [0.17, 0.65, 2.25]]}, {"site": "Mo", "mean": 3.45, "tensor": [[3.43, 0.05, 0.04], [-0.1, 3.44, 0.25], [-0.05, 0.18, 3.49]]}, {"site": "O1", "mean": -1.27, "tensor": [[-0.99, 0.01, -0.02], [-0.15, -1.53, -0.17], [-0.13, -0.26, -1.28]]}, {"site": "O2", "mean": -1.54, "tensor": [[-2.4, -0.1, 0.86], [-0.01, -0.87, -0.03], [0.83, -0.08, -1.37]]}, {"site": "O3", "mean": -1.61, "tensor": [[-0.79, 0.13, 0.11], [0.18, -2.48, -0.97], [0.14, -1.0, -1.57]]}, {"site": "O4", "mean": -1.32, "tensor": [[-0.63, -0.02, -0.04], [0, -1.9, 0.84], [0.01, 0.84, -1.43]]}, {"site": "O5", "mean": -1.54, "tensor": [[-2.12, -0.13, -0.92], [-0.22, -0.89, -0.23], [-0.96, -0.26, -1.61]]}, {"site": "H1", "mean": 0.68, "tensor": [[0.42, 0.14, 0.04], [0.31, 1.32, -0.22], [0.08, -0.01, 0.31]]}, {"site": "H2", "mean": 0.71, "tensor": [[0.38, -0.03, 0], [-0.01, 0.61, 0.62], [0.05, 0.44, 1.14]]}], "infrared_active_frequencies_cm-1": [108, 123, 130, 140, 154, 187, 189, 218, 240, 277, 290, 309, 332, 342, 365, 381, 451, 628, 732, 797, 820, 821, 881, 938, 1666, 3370, 3425], "permittivity_that_each_adds": [0.24, 0.1, 0.16, 0.35, 0.13, 0.11, 0.17, 0.14, 0.16, 0.03, 0.33, 0.12, 0.08, 0.05, 0.04, 0.1, 0.01, 0.05, 0.15, 0.03, 0.2, 0.13, 0.06, 0.02, 0.01, 0.02, 0.03], "other_optical_frequencies_cm-1": [58, 64, 75, 116, 124, 146, 155, 165, 184, 207, 232, 321, 326, 329, 345, 365, 388, 638, 700, 746, 809, 841, 883, 939, 1722, 3357, 3414], "highest_polar_longitudinal_frequency_cm-1": 3481}, "ground_state": {"method": "r²SCAN", "program": "dft", "energy_above_hull_meV_per_atom": 0, "magnetic_order": "none"}, "notes_on_the_results": {"notes": ["Of the 3.02 that the ions add to the mean permittivity, 0.35 comes from the vibration at 140 cm⁻¹ (kinetic energy 53% K and 36% O) and 0.33 from that at 290 cm⁻¹ (69% Mg and 28% O). The lowest vibration that adds 0.1 or more is at 108 cm⁻¹ (53% K and 38% O), and adds 0.24. The polar vibrations' mean frequency, weighted by what each adds and taken over inverse squares, is 191 cm⁻¹.", "The lowest optical vibration's kinetic energy is 45% Mo, 34% O and 21% K, and the highest one's 93% H.", "The structure's symmetry forbids piezoelectricity.", "The remaining notes are on the crystal's structure and ground state.", "Learned potentials relaxed some other structures of this formula and put them higher, and DFT didn't calculate them, so one may still be lower."]}, "run_times": {"this_property": ["r²SCAN DFPT Γ-point phonons, permittivity and Born charges with their ground state (19 atoms, 48 k-points, further k-points of its own for the field's response): 37 s on 16 vCPUs (AMD EPYC)."]}}